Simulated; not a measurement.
{"formula": "NbCuAl", "space_group": "Amm2", "property": "Bader charges", "method": {"name": "r²SCAN, with Bader's analysis of an all-electron density by linearised augmented plane waves (LAPW), on the structure that was relaxed by PAW", "program": "The DFT code, after a first analysis in the DFT code", "known_error": "LAPW is used since a first analysis by PAW showed a very flat density between the atoms. There a small change of the density can create, remove or multiply the electrons outside the atoms, and the DFT code warns that even a small error or strain can change an atom's charge by over 1 e. We give no figure for LAPW's own error, and these values are for one functional, one volume and one k-mesh, and for its default basis. A larger basis can still change or remove a faint maximum."}, "notes": ["Sites are numbered by element in the order of the structure's list, and are given only where an element's atoms differ by 0.05 e or more.", "A Bader charge is not an oxidation state: in a salt it's usually smaller, and in an alloy it also counts how the atoms share the space.", "Our own script averages the atoms' charges, and gives any maximum of the density on a bond between two like atoms of a non-metal or metalloid to those atoms.", "Electrons between the atoms, as in an electride, count as an atom's unless the density has a maximum there."], "structure": {"cell": {"a": 8.06, "b": 5.063, "c": 8.554}, "sites": [["Nb", "4c", 0.1821, 0, 0], ["Nb", "4c", 0.3121, 0, 0.3261], ["Cu", "2a", 0, 0, 0.492], ["Cu", "2b", 0.5, 0, 0.8236], ["Cu", "4d", 0, 0.2395, 0.2517], ["Al", "4c", 0.2368, 0, 0.668], ["Al", "4e", 0.5, 0.2419, 0.0685]], "relaxed_in": "r²SCAN", "starting_structure": "a calculated one from the Materials Project"}, "values": {"mean_charges_e": {"Nb": 0.59, "Cu": -1.22, "Al": 0.72}, "charges_of_unlike_sites_e": {"Nb1": 0.64, "Nb2": 0.55, "Cu1": -0.91, "Cu2": -2.02, "Cu3": -0.98, "Al1": 1.05, "Al2": 0.39}, "mean_basin_volumes_Å3": {"Nb": 16.6, "Cu": 16.0, "Al": 10.7}, "electrons_outside_the_atoms_per_formula_unit": 0.09}, "ground_state": {"method": "r²SCAN", "program": "dft", "energy_above_hull_meV_per_atom": 35, "magnetic_order": "none"}, "notes_on_the_results": {"notes": ["The density has maxima away from the nuclei, whose 0.09 electrons per formula unit belong to no atom.", "The cell's one such maximum is faint: on the way to a nearby nucleus the density falls by only 0.48%. The charges of a formula unit's atoms add up to the electrons outside the atoms, and so depend on it too.", "All the electrons outside the atoms lie on bonds between two Al atoms. It's only by convention that they count as no atom's, since our script would give such a maximum between two Si atoms to those atoms.", "Without the faint maxima, the charge of one of Al's sites would be about 0.18 e lower, by a rough estimate that shares each maximum equally among its nearest atoms.", "No other run in this record confirms LAPW's figures.", "The remaining notes are on the crystal's structure and ground state.", "The crystal lies 35 meV per atom above another structure of this formula, one from our own calculations in space group Cmcm."]}, "run_times": {"this_property": ["r²SCAN single point with Bader charges (12 atoms, 480 k-points): 57 s on 4 vCPUs (AMD EPYC).", "r²SCAN all-electron LAPW single point with Bader charges (12 atoms, 480 k-points): 9.5 min on 4 vCPUs (Intel Xeon).", "Together these used 42 vCPU-minutes."]}}